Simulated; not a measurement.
{"formula": "Rh3CuZn2", "space_group": "Cmmm", "property": "relaxed structure and formation energy", "method": {"name": "r²SCAN", "program": "dft", "known_error": "On alloys and other crystals with few anions or none in our tests, it missed measured formation enthalpies by 0.05 eV per atom and volumes by 1.5% on average. Its competing phases and elements may have used any of our builds. Put on one zero, their energies agreed within 0.13 meV per atom in nine of ten, but about one magnetic run in fifty ended in another state."}, "notes": ["A learned potential took the relaxation's first steps, and DFT finished it. No distortion of lower symmetry was looked for, except any that an order of spins or orbitals brings, so the crystal may be unstable against one.", "The hull is built from a list of measured and predicted phases of these elements, in the same method. Most of those were relaxed by a learned potential and then loosely by DFT, which in a few left the potential's cell as it was.", "In our tests the cohesive energies of 22 transition metals missed by 0.4 eV per atom on average, and a compound carries its elements' errors in proportion.", "The states at the Fermi level are averaged over about 0.1 eV.", "A label such as Rh1 counts that element's sites, in the structure's order.", "The formation energy is relative to fcc Rh, fcc Cu and hcp Zn.", "Our list of phases has no other structure of this formula, so none was compared."], "caution": "Some of these results are doubtful; see the notes after them.", "values": {"formation_energy_eV_per_atom": -0.229, "energy_above_hull_meV_per_atom": 62, "cohesive_energy_eV_per_atom": 4.09, "band_gap_eV": 0.0, "states_at_fermi_level_per_eV_per_atom": 1.03, "unenhanced_sommerfeld_coefficient_mJ_per_K2_per_mol_of_atoms": 2.44, "density_g_per_cm3": 10.61, "volume_Å3_per_atom": 13.12, "magnetic_order": "ferromagnetic", "kind_of_order_is_decided_in_this_method": false, "net_moment_μB_per_formula_unit": 0.56, "dimensions_of_bonding": 3, "is_polar": false, "nearest_neighbours_Å": {"Rh–Cu": 2.56, "Rh–Zn": 2.57}, "neighbours": {"Rh1": "6 Zn at 2.57 Å, 2 Cu at 2.57 Å and 6 Rh (1 at 2.96, 1 at 2.97 and 4 at 2.98 Å)", "Rh2": "3 Cu at 2.56 Å, 5 Zn (1 at 2.57, 3 at 2.58 and 1 at 2.59 Å) and 6 Rh at 2.93 to 3.00 Å", "Cu": "8 Rh (6 at 2.56 and 2 at 2.57 Å), 4 Zn (2 at 2.96 and 2 at 2.98 Å) and 2 Cu at 2.98 Å", "Zn1": "8 Rh at 2.57 Å, 2 Zn at 2.96 Å and 4 Cu at 2.98 Å", "Zn2": "8 Rh (4 at 2.57 and 4 at 2.59 Å) and 6 Zn (2 at 2.96 and 4 at 2.98 Å)", "Zn3": "8 Rh (2 at 2.57 and 6 at 2.58 Å), 2 Cu at 2.96 Å and 4 Zn at 2.98 Å"}, "lowest_mixture_of_other_formulas": [{"formula": "RhZn", "space_group": "Pm-3m", "share_of_atoms": 0.667, "formation_energy_eV_per_atom": -0.436, "structure_is_from": "the Materials Project"}, {"formula": "Cu", "share_of_atoms": 0.167}, {"formula": "Rh", "share_of_atoms": 0.167}], "energy_above_that_mixture_meV_per_atom": 62}, "structure": {"cell": {"a": 4.209, "b": 12.631, "c": 5.925}, "sites": [["Rh", "4k", 0, 0, 0.2495], ["Rh", "8n", 0, 0.3325, 0.2472], ["Cu", "4i", 0, 0.1666, 0], ["Zn", "2b", 0.5, 0, 0], ["Zn", "2c", 0.5, 0, 0.5], ["Zn", "4j", 0, 0.1666, 0.5]], "relaxed_in": "r²SCAN", "before_relaxation": {"source": "a calculated one from the Alexandria database", "space_group": "Cmmm", "cell": {"a": 4.267, "b": 12.799, "c": 6.014}, "sites": [["Rh", "4k", 0, 0, 0.2499], ["Rh", "8n", 0, 0.3324, 0.2473], ["Cu", "4i", 0, 0.1667, 0], ["Zn", "2b", 0.5, 0, 0], ["Zn", "2c", 0.5, 0, 0.5], ["Zn", "4j", 0, 0.1665, 0.5]]}}, "notes_on_the_results": {"notes": ["The magnetic order is undecided, since the lowest states are too close to rank with confidence. DFT often gives a metal weak moments that the real one lacks, so this one's may not be real."]}, "run_times": {"relaxation_and_ground_state": ["The learned potential PET-MAD, first guess at the structure, which DFT may not use (12 atoms): 10 s on 4 vCPUs (AMD EPYC).", "r²SCAN single point, 10 runs (12 atoms): from 27 s (72 k-points, spin-polarised) to 82 s (192 k-points, spin-polarised, light settings) on 4 vCPUs (Intel Xeon), summing to 7.8 min.", "r²SCAN single point, 28 runs (spin-polarised): from 15 s to 1.9 min (both of those: 24 atoms, 96 k-points, light settings) on 16 vCPUs, summing to 19 min.", "r²SCAN relaxation (12 atoms, 270 k-points, spin-polarised, 5 steps): 19 s on 16 vCPUs (Intel Xeon).", "r²SCAN single point with band energies (12 atoms, 540 k-points, bands at 244 k-points, spin-polarised): 70 s on 16 vCPUs (Intel Xeon).", "Together these used 6.0 vCPU-hours."]}}